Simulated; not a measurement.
{"stack_from_the_bottom_up": "CoSi(001) | about 7.5 C atoms per nm² | CoSi(001)", "subject": "The electrical resistance and the adhesion of a join that holds foreign atoms, such as an etch, a precursor or the air leaves, as at the floor of a via in a chip's wiring.", "series": ["Conductors on both sides of about 7.5 C atoms per nm² (what changes is the conductor)", "About 7.5 foreign atoms per nm² between two crystals of CoSi(001) (what changes is their element)"], "method": {"structure": "Plane-wave PAW r²SCAN in our DFT code, at 0 K, with a smooth cutoff centred on 510 eV and no spin–orbit coupling. The slab has 176 atoms and 77 Å², with vacuum beyond it and a dipole correction. Its crystals share one plane lattice, at which each bulk was relaxed along the normal. Each lead's outer planes keep that bulk's spacing, and the upper ones move as one block. The rest was relaxed with 12 k-points in the plane and 0.2 eV of Gaussian smearing, with spin. The candidate forms were ranked without spin, and only the lowest few were tried with it.", "search": "The learned potentials PET-MAD-XS and PET-MAD proposed forms, in 3,465 relaxations and short anneals. Those varied each crystal's translation and twin, the foreign atoms' places, those of a compound's unlike atoms, and the number of each lead's atoms at its face (by whole formula units), which come from or go to its bulk. The first, independent searches ended 0.21, 0.48, 0.65 and 0.70 J/m² over PET-MAD's lowest, and others went on from their forms, so a lower one may well exist. r²SCAN relaxed 13 forms, and the lowest that kept both leads' crystals whole is given, whose start PET-MAD had put 0.04 J/m² over its own. The faces, their orientation and the repeat were chosen, and the foreign atoms were kept at the join and from forming a gas's molecules, so their loss wasn't tried.", "resistance": "Landauer transmission at zero bias between two semi-infinite perfect crystals, from plane-wave PAW DFT in our DFT code, in r²SCAN, PBEsol and LDA, all on one structure. The junction's potential comes from a slab of 352 atoms, with about 15 Å or more of each crystal, k-points that span 38 Å or more, Fermi–Dirac occupations at 300 K and no search for lower electronic states. Each crystal's potential comes from a bulk run of its own. The plane waves fade out smoothly around 510 eV in r²SCAN, 390 eV in PBEsol and 510 eV in LDA. The conductance per area, G, is averaged over the electrons' energies at 300 K, with the atoms at rest, and is summed over 74 inequivalent k-points in r²SCAN, on a fixed mesh of 12×12. With G₁ and G₂ the perfect crystals' ballistic conductances, the specific resistance is 1/G − (1/G₁ + 1/G₂)/2, a formula that takes the arriving electrons' directions to be randomised. G is both spins' sum, as if they mixed freely in the crystals. 1 fΩ m² is 10⁻¹⁵ Ω m².", "adhesion": "The work of separation is the least that was found for a cut at the join, with the foreign atoms free to take any place on either face, so a fast crack may need more. The leads' atoms only relax after each such move, though that can rebuild a face. None comes from or goes to the bulk on parting, so the faces keep any vacancies of the join. The potentials relaxed 747 partings, and r²SCAN their best 6. Those came from two independent searches, whose works differed by 0.10 J/m² (3.5%). They tried other places for the foreign atoms only in cuts that ran among them or within about a plane of the nearest, though then from any depth, and only relaxed the other cuts. Each half keeps the stack's plane lattice, and was shaken and relaxed by r²SCAN, with no other search for reconstructions. The energies are single points with 24 k-points and 0.15 eV of smearing, extrapolated to none, each with a search for lower electronic states, which tries other magnetic orders in r²SCAN only. PBEsol and RPBE use r²SCAN's structures, scaled evenly to their own mean volume of the two leads."}, "checks_and_errors": {"resistance": "This method missed its lab check. On sharp joins of 27 pairs of elemental metals, the main method differed from the resistances measured in cold, mostly sputtered multilayers by a factor of 1.8 on average, with 16 too high, and several off by over threefold. A magnet counted by a quarter of the sum of its two spins' resistances. Without the 4 pairs that mix most in those samples the mean factor was 1.6. Where two pairs' measurements differ by over 75%, it ordered them rightly 83% of the time. Through a layer of h-BN it was many orders of magnitude under the one measurement, whose transferred sheet may not have been in clean contact. We found no usable measurement for a conducting liner, a residue or a compound's join. As a second code, SIESTA with TBtrans repeated 88 of our smaller junctions in PBEsol, on the same structures and by the same formula. Of those, 53 had a liner or residue, and 81 were drawn at random. It gave no result on 2 more. It hadn't finished 2 more. Our DFT code's whole resistance differed from SIESTA's by a median 1.9%, and by at most 17%.", "adhesion": "Works of adhesion missed our lab check, on 12 similar pairs, nearly all with Cu. Clean cells at 0 K differed from the measurements, most of which were made hot, by 99% of their size on average (10 too high).", "our_tests_of_these_stacks": "In 12 stacks, longer leads with refined k-points moved the resistance by under 4%, but by 9% through graphene. In eight, denser k-points moved the work by under 1%. The structure is far less sure. Nearly tied forms have differed twofold in resistance. In ten such joins a repeat of 1.6 to 2 times the area, with nearly the same amount, changed the resistance by a median 11% and by up to 33%. It changed the work by a median 11% and by up to 43%, except that the weakest join's doubled. Those changes include any misses of the searches. In 12 drawn at random, a search of twice the effort from another seed ended over 0.01 J/m² lower twice and higher twice, by up to 0.09 J/m² (about 4% of a typical work). ", "limits": "A join with foreign atoms is in the lowest form that was found with the conductors' faces free to rearrange, and not as a process would leave it. Leads of one conductor are aligned or twinned, so their clean join has no ordinary grain boundary and little or no resistance, whereas two conductors' has its own. The repeat is too small for wide islands. Semilocal functionals can make an oxide or a halide conduct too well."}, "layers_in_r²SCAN": {"lower CoSi": {"crystal": "B20", "surface_cells": 4, "principal_strains_in_the_plane_percent": [0.0, 0.0], "strain_along_the_normal_percent": 0.0}, "C": {"atoms": {"C": 6}, "atoms_per_nm2": 7.8, "range_of_their_heights_A": 1.54}, "upper CoSi": {"crystal": "B20", "surface_cells": 4, "principal_strains_in_the_plane_percent": [0.0, 0.0], "strain_along_the_normal_percent": 0.0, "least_angle_between_its_closest_rows_and_those_of_the_crystal_below_deg": 0}, "the_conductor's_atoms_at_the_join_beyond_two_perfect_faces": 10}, "resistance": {"by_method": {"r²SCAN": {"specific_resistance_fOhm_m2": 48.7, "conductance_per_fOhm_m2": 0.01565, "perfect_crystal's_ballistic_conductance_per_fOhm_m2": 0.0657, "percent_of_channels_reflected": 76.2, "specific_resistance_by_spin_fOhm_m2": {"up": 81.9, "down": 109}, "change_in_the_resistance_on_every_other_k_point_percent": 0.8}, "PBEsol": {"specific_resistance_fOhm_m2": 42.3, "conductance_per_fOhm_m2": 0.01798, "perfect_crystal's_ballistic_conductance_per_fOhm_m2": 0.0749, "percent_of_channels_reflected": 76.0, "specific_resistance_by_spin_fOhm_m2": {"up": 86.9, "down": 87.2}, "change_in_the_resistance_on_every_other_k_point_percent": -2.4}, "LDA": {"specific_resistance_fOhm_m2": 41.0, "conductance_per_fOhm_m2": 0.0186, "perfect_crystal's_ballistic_conductance_per_fOhm_m2": 0.0781, "percent_of_channels_reflected": 76.2, "specific_resistance_by_spin_fOhm_m2": {"up": 82.6, "down": 82.7}, "change_in_the_resistance_on_every_other_k_point_percent": 1.2}}, "range_across_methods_as_percent_of_their_mean": 17.5, "what_it_adds_to_a_via_of_10_by_10_nm_in_r²SCAN_ohm": 487, "spin": "r²SCAN's resistance is with spin, and with moments of up to 0.3 μB at or near the join. Without spin the same structure has 49 fΩ m² (within 1%), though that slab has about 15 Å of each crystal, k-points that span 57 Å and Fermi–Dirac occupations at 300 K. PBEsol and LDA lost those moments, which may be an artefact of r²SCAN, so the value without spin is the one to compare across methods.", "r²SCAN_without_spin": {"specific_resistance_fOhm_m2": 49.0, "conductance_per_fOhm_m2": 0.01559, "perfect_crystal's_ballistic_conductance_per_fOhm_m2": 0.0657, "percent_of_channels_reflected": 76.3, "change_in_the_resistance_on_every_other_k_point_percent": -1.8, "doubts": ["In r²SCAN: the program recommends a higher cutoff, though in four stacks with CoSi one that was 1.6 times as high changed PBEsol's resistance by under 0.3%.", "Some of these results are doubtful; see the notes after them."], "notes_on_the_results": {"doubts": ["In r²SCAN: a crystal has few channels. "]}}}, "adhesion": {"the weakest cut": {"work_of_separation_J_m2": {"r²SCAN": 2.78, "PBEsol": 3.33, "RPBE": 2.31}, "C_atoms_on_each_half": {"lower": 4, "upper": 2}, "outer_layers_of_each_relaxed_half_ending_at_its_face": {"lower": "4 Co + 4 Si / 4 Co + 4 Si / 6 Co + 6 Si + 4 C (over 1.2 Å)", "upper": "4 Co + 4 Si / 4 Co + 4 Si / 7 Co + 7 Si + 2 C (over 0.9 Å)"}, "work_functions_of_the_parted_faces_in_r²SCAN_eV": {"lower half": 4.81, "upper half": 4.65}}}, "other_low_forms": [{"r²SCAN_energy_over_the_given_form_J_m2": 0.03, "r²SCAN_specific_resistance_fOhm_m2": 52.9, "doubts": ["In r²SCAN: the program recommends a higher cutoff, though in four stacks with CoSi one that was 1.6 times as high changed PBEsol's resistance by under 0.3%.", "Some of these results are doubtful; see the notes after them."], "notes_on_the_results": {"doubts": ["In r²SCAN: a crystal has few channels. "]}}, {"r²SCAN_energy_over_the_given_form_J_m2": 0.032, "the_conductor's_atoms_at_the_join_beyond_two_perfect_faces": 12, "r²SCAN_specific_resistance_fOhm_m2": 40.5, "spin": "Unlike the given form's, its transmission has no moments.", "doubts": ["In r²SCAN: the program recommends a higher cutoff, though in four stacks with CoSi one that was 1.6 times as high changed PBEsol's resistance by under 0.3%.", "Some of these results are doubtful; see the notes after them."], "notes_on_the_results": {"doubts": ["In r²SCAN: a crystal has few channels. ", "Its slab has about 15 Å of each crystal, k-points that span 57 Å and Fermi–Dirac occupations at 300 K."]}}], "with_copper_for_comparison": {"Cu(111) | about 7.5 C atoms per nm² | Cu(111)": {"specific_resistance_fOhm_m2": {"r²SCAN": 0.567, "PBEsol": 0.557, "LAK": 0.581}, "work_of_separation_J_m2": {"r²SCAN": 2.4, "PBEsol": 2.69, "RPBE": 1.56}}}, "bonds_and_charges_in_r²SCAN": {"C": {"its_atoms": {"C": {"atoms": 6, "mean_bader_charge_e": -0.53, "mean_hirshfeld_moment_muB": 0.0}}, "their_neighbours": {"C-C": {"shortest_A": 1.36, "within_1.82_A": {"for_each_atom": 1.7, "mean_A": 1.44}}, "C-Si": {"shortest_A": 2.0, "within_2.24_A": {"for_each_atom": 0.5, "mean_A": 2.07}}, "C-Co": {"shortest_A": 1.82, "within_2.47_A": {"for_each_atom": 2.0, "mean_A": 1.98}}}, "the_leads'_atoms_within_its_range_of_heights": {"Co": {"atoms": 3, "mean_bader_charge_e": -0.26, "mean_hirshfeld_moment_muB": 0.03}, "Si": {"atoms": 3, "mean_bader_charge_e": 0.8, "mean_hirshfeld_moment_muB": 0.0}}, "the_leads'_atoms_that_it_touches_beyond_that_range": {"Co": {"atoms": 7, "mean_bader_charge_e": -0.33, "mean_hirshfeld_moment_muB": 0.0}, "Si": {"atoms": 1, "mean_bader_charge_e": 0.74, "mean_hirshfeld_moment_muB": 0.0}}}, "the leads' deeper relaxed planes": {"lower CoSi": {"Co": {"atoms": 16, "mean_bader_charge_e": -0.52, "mean_hirshfeld_moment_muB": 0.0}, "Si": {"atoms": 16, "mean_bader_charge_e": 0.52, "mean_hirshfeld_moment_muB": 0.0}}, "upper CoSi": {"Co": {"atoms": 16, "mean_bader_charge_e": -0.51, "mean_hirshfeld_moment_muB": -0.01}, "Si": {"atoms": 16, "mean_bader_charge_e": 0.52, "mean_hirshfeld_moment_muB": 0.0}}}, "net_bader_charge_e_per_nm2": {"C": -4.2}}, "notes": ["From the bottom up, the repeat's layers of atoms around the C are 4 Co + 4 Si / 4 Co + 4 Si / 4 Co + 4 Si / 6 Co + 6 Si + 4 C (over 1.1 Å) / 3 Co + 3 Si + 2 C / 4 Co + 4 Si / 4 Co + 4 Si / 4 Co + 4 Si, with 1.4, 0.9, 1.8, 1.7, 0.9, 1.3 and 0.9 Å between their mean heights. Those foreign atoms have 5 bonds to each other. The plane there that the fewest bonds between the leads' atoms cross has 66% as many as in the lower crystal, counting a bond as fading from 2.36 to 2.64 Å.", "In r²SCAN, PBEsol and LDA: a crystal has few channels. ", "In r²SCAN, PBEsol and LDA: the program recommends a higher cutoff, though in four stacks with CoSi one that was 1.6 times as high changed PBEsol's resistance by under 0.3%.", "In PBEsol and LDA: some or all of the moments that the run started with faded.", "The largest moment between the leads is 0.3 μB in r²SCAN, 0.0 μB in PBEsol and 0.0 μB in LDA.", "r²SCAN found moments of up to 1.1 μB in the stack, 1.1 μB in the lower half and 1.1 μB in the upper half, counting the slab's far faces.", "RPBE found moments of up to 0.6 μB in the stack, 0.6 μB in the lower half and 0.6 μB in the upper half, counting the slab's far faces.", "PBEsol found moments of up to 0.3 μB in the lower half, counting the slab's far faces."], "structure": {"about": "The relaxed slab. Its first 32 atoms and its next 32 are perfect crystal, which the lower and the upper lead continue.", "cell_A": [[8.7648, 0.0, 0.0], [0.0, 8.7648, 0.0], [0.0, 0.0, 37.0]], "atoms_A": [["Co", 3.106, 2.191, 9.606], ["Co", 3.106, 6.574, 9.606], ["Co", 7.488, 2.191, 9.606], ["Co", 7.488, 6.574, 9.606], ["Si", 2.238, 0.047, 9.559], ["Si", 2.238, 4.429, 9.559], ["Si", 6.621, 0.047, 9.559], ["Si", 6.621, 4.429, 9.559], ["Si", 0.868, 2.238, 8.738], ["Si", 0.868, 6.621, 8.738], ["Si", 5.25, 2.238, 8.738], ["Si", 5.25, 6.621, 8.738], ["Co", 0.0, 0.0, 8.691], ["Co", 0.0, 4.382, 8.691], ["Co", 4.382, 0.0, 8.691], ["Co", 4.382, 4.382, 8.691], ["Co", 2.191, 0.915, 7.415], ["Co", 2.191, 5.297, 7.415], ["Co", 6.574, 0.915, 7.415], ["Co", 6.574, 5.297, 7.415], ["Si", 3.059, 3.059, 7.368], ["Si", 3.059, 7.441, 7.368], ["Si", 7.441, 3.059, 7.368], ["Si", 7.441, 7.441, 7.368], ["Si", 0.047, 0.868, 6.547], ["Si", 0.047, 5.25, 6.547], ["Si", 4.429, 0.868, 6.547], ["Si", 4.429, 5.25, 6.547], ["Co", 0.915, 3.106, 6.5], ["Co", 0.915, 7.488, 6.5], ["Co", 5.297, 3.106, 6.5], ["Co", 5.297, 7.488, 6.5], ["Co", 4.473, 1.72, 26.326], ["Co", 4.473, 6.102, 26.326], ["Co", 0.091, 1.72, 26.326], ["Co", 0.091, 6.102, 26.326], ["Si", 5.341, 3.958, 26.373], ["Si", 5.341, 8.341, 26.373], ["Si", 0.958, 3.958, 26.373], ["Si", 0.958, 8.341, 26.373], ["Si", 2.329, 1.767, 27.194], ["Si", 2.329, 6.149, 27.194], ["Si", 6.711, 1.767, 27.194], ["Si", 6.711, 6.149, 27.194], ["Co", 3.197, 3.911, 27.241], ["Co", 3.197, 8.293, 27.241], ["Co", 7.579, 3.911, 27.241], ["Co", 7.579, 8.293, 27.241], ["Co", 5.388, 4.826, 28.517], ["Co", 5.388, 0.443, 28.517], ["Co", 1.005, 4.826, 28.517], ["Co", 1.005, 0.443, 28.517], ["Si", 4.52, 2.587, 28.564], ["Si", 4.52, 6.97, 28.564], ["Si", 0.138, 2.587, 28.564], ["Si", 0.138, 6.97, 28.564], ["Si", 3.15, 4.779, 29.385], ["Si", 3.15, 0.396, 29.385], ["Si", 7.532, 4.779, 29.385], ["Si", 7.532, 0.396, 29.385], ["Co", 2.282, 2.634, 29.432], ["Co", 2.282, 7.017, 29.432], ["Co", 6.664, 2.634, 29.432], ["Co", 6.664, 7.017, 29.432], ["Co", 2.239, 0.944, 16.241], ["Co", 2.213, 5.163, 16.331], ["Co", 6.648, 0.965, 16.25], ["Co", 6.607, 5.336, 16.181], ["Si", 3.104, 3.091, 16.077], ["Si", 3.091, 7.515, 16.155], ["Si", 7.551, 3.153, 16.154], ["Si", 7.506, 7.593, 16.109], ["Si", 0.079, 0.944, 15.407], ["Si", 0.056, 5.258, 15.371], ["Si", 4.473, 0.909, 15.335], ["Si", 4.41, 5.281, 15.409], ["Co", 0.937, 3.116, 15.192], ["Co", 0.945, 7.542, 15.292], ["Co", 5.313, 3.151, 15.299], ["Co", 5.317, 7.546, 15.306], ["Co", 3.099, 2.164, 13.974], ["Co", 3.087, 6.547, 14.033], ["Co", 7.482, 2.192, 14.0], ["Co", 7.488, 6.592, 14.0], ["Si", 2.24, 0.038, 13.93], ["Si", 2.236, 4.427, 13.925], ["Si", 6.626, 0.059, 13.94], ["Si", 6.625, 4.444, 13.96], ["Si", 0.852, 2.226, 13.11], ["Si", 0.866, 6.621, 13.141], ["Si", 5.26, 2.248, 13.137], ["Si", 5.25, 6.617, 13.152], ["Co", -0.002, 0.003, 13.089], ["Co", 8.752, 4.396, 13.077], ["Co", 4.386, -0.001, 13.09], ["Co", 4.379, 4.393, 13.109], ["Co", 2.191, 0.91, 11.79], ["Co", 2.194, 5.304, 11.796], ["Co", 6.576, 0.922, 11.796], ["Co", 6.572, 5.304, 11.803], ["Si", 3.06, 3.064, 11.757], ["Si", 3.058, 7.443, 11.764], ["Si", 7.438, 3.068, 11.757], ["Si", 7.44, 7.447, 11.76], ["Si", 0.046, 0.867, 10.942], ["Si", 0.049, 5.256, 10.942], ["Si", 4.43, 0.87, 10.947], ["Si", 4.43, 5.254, 10.952], ["Co", 0.911, 3.109, 10.892], ["Co", 0.912, 7.489, 10.895], ["Co", 5.29, 3.111, 10.898], ["Co", 5.292, 7.488, 10.9], ["Co", 5.363, 4.875, 19.716], ["Co", 5.387, 0.552, 19.734], ["Co", 7.524, 4.221, 18.264], ["Si", 4.471, 7.078, 19.756], ["Si", 6.861, 1.882, 18.375], ["Si", 0.134, 7.05, 19.762], ["Si", 4.468, 2.702, 19.738], ["Si", 3.15, 0.424, 20.615], ["Si", 7.539, 4.726, 20.557], ["Si", 7.534, 0.425, 20.625], ["Co", 2.249, 2.681, 20.666], ["Co", 2.271, 6.989, 20.597], ["Co", 6.651, 2.627, 20.688], ["Co", 6.637, 7.054, 20.637], ["Co", 4.465, 1.746, 21.921], ["Co", 4.476, 6.136, 21.912], ["Co", 0.094, 1.727, 21.998], ["Co", 0.076, 6.053, 21.835], ["Si", 5.341, 3.985, 21.973], ["Si", 5.339, 8.372, 21.966], ["Si", 0.964, 3.953, 21.998], ["Si", 0.958, 8.321, 22.0], ["Si", 2.325, 1.764, 22.821], ["Si", 2.317, 6.134, 22.765], ["Si", 6.708, 1.772, 22.815], ["Si", 6.706, 6.15, 22.774], ["Co", 3.206, 3.908, 22.857], ["Co", 3.191, 8.286, 22.834], ["Co", 7.581, 3.92, 22.835], ["Co", 7.582, 8.277, 22.848], ["Co", 5.391, 4.836, 24.125], ["Co", 5.386, 0.448, 24.129], ["Co", 1.001, 4.839, 24.127], ["Co", 1.006, 0.432, 24.139], ["Si", 4.525, 2.594, 24.175], ["Si", 4.525, 6.976, 24.162], ["Si", 0.141, 2.595, 24.181], ["Si", 0.138, 6.967, 24.168], ["Si", 3.148, 4.787, 24.986], ["Si", 3.152, 0.394, 24.986], ["Si", 7.529, 4.785, 24.984], ["Si", 7.529, 0.395, 24.989], ["Co", 2.287, 2.638, 25.044], ["Co", 2.286, 7.016, 25.029], ["Co", 6.669, 2.639, 25.041], ["Co", 6.665, 7.016, 25.036], ["Co", 4.383, 6.3, 17.553], ["C", 1.75, 4.149, 18.108], ["C", 0.502, 4.654, 17.933], ["C", 2.694, 1.77, 17.984], ["Co", 3.137, 8.665, 18.376], ["Si", 5.338, 8.418, 17.598], ["C", 0.716, 2.325, 19.46], ["Si", 5.238, 4.073, 17.599], ["C", 8.17, 2.924, 19.469], ["Co", 4.497, 1.929, 17.528], ["Si", 2.243, 6.064, 18.488], ["Co", 7.556, 8.42, 18.432], ["Si", 6.594, 6.329, 18.354], ["Si", 0.95, 8.473, 17.656], ["Co", 0.045, 6.364, 17.53], ["Si", 3.163, 4.775, 20.604], ["Co", 0.985, 0.479, 19.876], ["C", 1.851, 2.766, 18.671]]}, "run_times": ["r²SCAN relaxation of a bulk crystal, in our DFT code (8 atoms): 12 s on 8 vCPUs (AMD EPYC).", "r²SCAN relaxation of the bulk crystals on their common plane lattice, in our DFT code (8 atoms): 23 s on 16 vCPUs (AMD EPYC).", "search for the stack's forms with the learned potentials PET-MAD-XS and PET-MAD, 13 runs (166 to 178 atoms): 1,431 to 5,756 s each on 16 vCPUs (AMD EPYC, Intel Xeon).", "r²SCAN relaxation of the stack, in our DFT code, 14 runs (172 to 178 atoms): 15 to 85 s each on one H200.", "r²SCAN single point of a strained bulk crystal, in our DFT code (8 atoms): 29 s on 16 vCPUs (AMD EPYC).", "r²SCAN single point, in our DFT code, 4 runs (176 to 178 atoms): 246 to 408 s each on one H200.", "r²SCAN relaxation of the stack, in our DFT code, 2 runs (176 to 178 atoms): 1,037 to 6,139 s each on 32 vCPUs (AMD EPYC, Intel Xeon).", "r²SCAN single point, in our DFT code, 4 runs (80 to 178 atoms): 89 to 146 s each on one H100.", "search for the weakest cut with the learned potentials PET-MAD-XS and PET-MAD, 2 runs (176 atoms): 561 to 609 s each on 16 vCPUs (AMD EPYC).", "r²SCAN relaxation of one of the parted halves, in our DFT code, 12 runs (79 to 97 atoms): 116 to 401 s each on 16 vCPUs (AMD EPYC, Intel Xeon, Intel Xeon 6975P-C, Intel Xeon Platinum 8488C).", "r²SCAN single point, in our DFT code, 2 runs (80 to 96 atoms): 5,475 to 5,672 s each on 16 vCPUs (AMD EPYC, Intel Xeon Platinum 8488C).", "r²SCAN relaxation of one of the parted halves, in our DFT code (96 atoms): 22 s on one H100.", "PBEsol relaxation of a bulk crystal, in our DFT code (8 atoms): 13 s on 16 vCPUs (AMD EPYC).", "PBEsol single point, in our DFT code, 2 runs (80 to 96 atoms): 719 to 1,231 s each on 32 vCPUs (Intel Xeon).", "RPBE relaxation of a bulk crystal, in our DFT code (8 atoms): 17 s on 16 vCPUs (AMD EPYC).", "RPBE single point, in our DFT code, 2 runs (80 to 96 atoms): 211 to 299 s each on 32 vCPUs (AMD EPYC, Intel Xeon).", "r²SCAN relaxation of one of the parted halves, in our DFT code (80 atoms): 156 s on 32 vCPUs (AMD EPYC).", "PBEsol single point, in our DFT code (176 atoms): 48 s on one H100.", "RPBE single point, in our DFT code (176 atoms): 35 s on one H100.", "r²SCAN transmission in our DFT code, 4 runs (352 to 354 atoms): 326 to 698 s each on one H100.", "PBEsol transmission in our DFT code (352 atoms): 436 s on one H100.", "LDA transmission in our DFT code (352 atoms): 449 s on one H100."]}